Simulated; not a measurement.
{"formula": "BaAuBi", "space_group": "P6_3/mmc", "property": "optical response and colour of a metal", "method": {"name": "r²SCAN+rVV10", "program": "dft", "known_error": "In our tests on 21 metals, its reflectance near 633 nm missed the measured one by 4 percentage points in the median, but by 19 to 28 in copper, TiN and AuAl₂, and in an earlier test by 38 in VN."}, "notes": ["The spectrum is that of independent particles, without local fields or spin–orbit coupling. The free electrons' damping isn't calculated, but taken as 0.1 eV. The transitions between bands are smeared by 0.1 eV, and their lifetimes, which would smooth peaks and dips, are left out.", "A reflectance is a flat surface's at normal incidence, and the colour is that of its mirror reflection in daylight. They and ε are means over polarisations. The film is free-standing and has that mean ε, and the sunlight is AM1.5G. The sphere is far smaller than the wavelength, and a value for a range is a mean over photon energy.", "r²SCAN+rVV10 puts the filled d bands of Au too high, so any transitions from them begin too low, in a true metal by some tenths of an eV."], "caution": "Some of these results are doubtful; see the notes after them.", "structure": {"cell": {"a": 4.906, "c": 9.28}, "sites": [["Ba", "2a", 0, 0, 0], ["Au", "2c", "1/3", "2/3", 0.25], ["Bi", "2d", "1/3", "2/3", 0.75]], "relaxed_in": "r²SCAN+rVV10", "starting_structure": "a calculated one from the Open Quantum Materials Database"}, "values": {"unscreened_plasma_energy_of_free_electrons_eV": null, "polarisation_of_plasmon_and_onset": "none, as they are those of the mean ε", "lowest_plasmon_eV": null, "interband_onset_eV": null, "reflectance_percent": {"450 nm": 42, "550 nm": 51, "633 nm": 55, "650 nm": 55}, "permittivity_at_633_nm": {"ε1": 8.2, "ε2": 28}, "interband_ε2": {"0.5 eV": 9.5, "0.75 eV": 10, "1 eV": 10, "1.25 eV": 8.6, "1.5 eV": 9.9, "2 eV": 26, "3 eV": 10, "5 eV": 6.6}, "colour_CIELAB": {"L*": 77, "a*": -1, "b*": 9, "C*": 9}, "sunlight_absorbed_by_an_opaque_piece_percent": 55, "daylight_through_a_10_nm_film_percent": 24, "width_of_hyperbolic_range_eV": 0.0, "absorption_of_a_small_sphere_in_water_um2_per_um3": {"400 to 700 nm": 16, "700 to 1350 nm": 2.1}, "mean_interband_ε2_from_800_to_2500_nm": 9.6}, "ground_state": {"method": "r²SCAN+rVV10", "program": "dft", "energy_above_hull_meV_per_atom": 0, "magnetic_order": "none"}, "notes_on_the_results": {"notes": ["In this method it is a semimetal, whose few free carriers depend on how the Fermi level is smeared. Their plasma energy comes out about 1.3 eV (1.5 across c and 0.5 along c), which is too rough to count as a value, and the plasmon gets none either.", "Up to 8 eV, the mean ε₂ of the transitions between bands has a local peak of 28 at 1.9 eV. It is already over 1 at 0.3 eV, the lowest energy that is looked at, so no onset is given.", "At 633 nm, depending on the polarisation, it reflects 58% across c and 50% along c, a contrast of 8 points.", "The absorption of a small sphere of it in water has no strong, clear peak between 0.5 and 5 eV, but rises to 66 μm² per μm³ by 5 eV. The sphere's plasmon needs ε₁ near −3.5 and a small ε₂.", "From 3.43 eV to 6.39 eV, ε₁ is negative for one polarisation and positive for another, and that is the widest of several such stretches. But to count as hyperbolic it has to be larger in size than ε₂ in both, and no such range is 0.05 eV wide. Within that stretch it comes nearest at 4.52 eV, where ε is −2.7 + 6.6i across c and 6.3 + 6.9i along c.", "The remaining notes are on the crystal's structure and ground state.", "Learned potentials relaxed some other structures of this formula and put them higher, and DFT didn't calculate them, so one may still be lower."]}, "run_times": {"this_property": ["r²SCAN+rVV10 single point with independent-particle optics (6 atoms, 405 k-points, 63 empty bands): 33 min on 4 vCPUs (AMD EPYC)."]}}